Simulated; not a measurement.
{"formula": "MgTi4Zn5", "space_group": "P4/mmm", "property": "electric field gradients and quadrupole couplings", "method": {"name": "r²SCAN", "program": "dft", "known_error": "In our tests on 74 crystals, none a known magnet or with a U, 83 quadrupole couplings lay typically 10% from the measured ones, but small ones can be far off, and in four salts with nearly degenerate d orbitals Fe's Mössbauer splittings were mostly 1.6 to 3 times too large."}, "notes": ["The gradients are for atoms at rest. Vzz is the tensor's principal value of largest size. A coupling is the size of eQVzz/h, for the isotope's tabulated quadrupole moment Q (Stone, IAEA, INDC(NDS)-0833, 2021). A site's number counts its element's sites in the structure's order.", "The gradients are those of the magnetic state, whose order, uneven filling of the orbitals or slight distortion can give a site a gradient or an asymmetry that the structure's symmetry forbids. Where it makes a site's atoms differ, the largest is given. An NQR line leaves out the hyperfine field of that order, which would split it.", "The remaining notes are on the crystal's structure and ground state.", "r²SCAN can give a metal moments that are too large, or that the real one lacks, and can choose the wrong order."], "caution": "Some of these results are doubtful; see the notes after them.", "values": {"sites": {"Mg": {"Vzz_1e21_V_per_m2": 0.43, "asymmetry": 0.0, "isotope": "25Mg", "quadrupole_coupling_size_MHz": 2.07, "highest_NQR_line_MHz": 0.622}, "Ti1": {"Vzz_1e21_V_per_m2": 1.74, "asymmetry": 0.0, "isotope": "49Ti", "quadrupole_coupling_size_MHz": 10.4, "highest_NQR_line_MHz": 2.22}, "Ti2": {"Vzz_1e21_V_per_m2": 1.68, "asymmetry": 0.0, "isotope": "49Ti", "quadrupole_coupling_size_MHz": 10.1, "highest_NQR_line_MHz": 2.15}, "Zn1": {"Vzz_1e21_V_per_m2": -4.13, "asymmetry": 0.0, "Vzz_axis": "along c", "isotope": "67Zn", "quadrupole_coupling_size_MHz": 12.2, "highest_NQR_line_MHz": 3.65}, "Zn2": {"Vzz_1e21_V_per_m2": -0.22, "asymmetry": 0.0, "Vzz_axis": "along c", "isotope": "67Zn", "quadrupole_coupling_size_MHz": 0.65, "highest_NQR_line_MHz": 0.195}, "Zn3": {"Vzz_1e21_V_per_m2": -4.22, "asymmetry": 0.0, "Vzz_axis": "along c", "isotope": "67Zn", "quadrupole_coupling_size_MHz": 12.4, "highest_NQR_line_MHz": 3.73}}}, "structure": {"cell": {"a": 2.861, "c": 19.112}, "sites": [["Mg", "1a", 0, 0, 0], ["Ti", "2g", 0, 0, 0.2015], ["Ti", "2g", 0, 0, 0.4008], ["Zn", "1d", 0.5, 0.5, 0.5], ["Zn", "2h", 0.5, 0.5, 0.1032], ["Zn", "2h", 0.5, 0.5, 0.3011]], "relaxed_in": "r²SCAN", "starting_structure": "a calculated one from the Alexandria database"}, "ground_state": {"method": "r²SCAN", "program": "dft", "energy_above_hull_meV_per_atom": 22, "magnetic_order": "antiferromagnetic", "kind_of_order_is_decided_in_this_method": false}, "notes_on_the_results": {"notes": ["At Zn2, a coarser mesh of k-points changes the gradient by 14%.", "At Mg, Ti1 and Ti2, a coarser mesh of k-points may change the gradient by up to a quarter, or by 0.04 × 10²¹ V/m² where it is small.", "The remaining notes are on the crystal's structure and ground state.", "The crystal's relaxation moved far from the starting structure.", "The magnetic order is undecided, since the lowest states are too close to rank with confidence."]}, "run_times": {"this_property": ["r²SCAN single point with electric field gradients, 2 runs (10 atoms, spin-polarised): 99 s (2,352 k-points) and 1.7 min (1,296 k-points) on 16 vCPUs (AMD EPYC)."]}}